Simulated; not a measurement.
{"formula": "Ba2SrBiO6", "space_group": "R-3", "property": "electric field gradients and quadrupole couplings", "method": {"name": "r²SCAN", "program": "dft", "known_error": "In our tests on 74 crystals, none a known magnet or with a U, 83 quadrupole couplings lay typically 10% from the measured ones, but small ones can be far off, and in four salts with nearly degenerate d orbitals Fe's Mössbauer splittings were mostly 1.6 to 3 times too large."}, "notes": ["The gradients are for atoms at rest. Vzz is the tensor's principal value of largest size. A coupling is the size of eQVzz/h, for the isotope's tabulated quadrupole moment Q (Stone, IAEA, INDC(NDS)-0833, 2021, and for Bi arXiv:2503.19488). The gradients are calculated with harder PAW data than usual, which can change the gradients at elements other than Bi by about a tenth.", "Spin–orbit coupling is left out, which can move the gradients at and beside Bi. In our tests it moved some heavy elements' by next to nothing, and Bi's in Bi₂Se₃ by over half.", "The gradients are those of the magnetic state, whose order, uneven filling of the orbitals or slight distortion can give a site a gradient or an asymmetry that the structure's symmetry forbids. Where it makes a site's atoms differ, the largest is given. An NQR line leaves out the hyperfine field of that order, which would split it.", "The remaining notes are on the crystal's structure and ground state.", "r²SCAN can give a metal moments that are too large, or that the real one lacks, and can choose the wrong order."], "caution": "Some of these results are doubtful; see the notes after them.", "structure": {"cell": {"a": 6.323, "c": 14.965}, "sites": [["Ba", "6c", 0, 0, 0.2556], ["Sr", "3a", 0, 0, 0], ["Bi", "3b", 0, 0, 0.5], ["O", "18f", 0.0326, 0.44, 0.2472]], "relaxed_in": "r²SCAN", "starting_structure": "a calculated one from the Alexandria database"}, "values": {"sites": {"Ba": {"Vzz_1e21_V_per_m2": 6.63, "asymmetry": 0.0, "isotope": "137Ba", "quadrupole_coupling_size_MHz": 37.8, "highest_NQR_line_MHz": 18.9}, "Sr": {"Vzz_1e21_V_per_m2": 3.74, "asymmetry": 0.0, "isotope": "87Sr", "quadrupole_coupling_size_MHz": 27.6, "highest_NQR_line_MHz": 4.59}, "Bi": {"Vzz_1e21_V_per_m2": 0.28, "asymmetry": 0.0, "Vzz_axis": "along c", "isotope": "209Bi", "quadrupole_coupling_size_MHz": 2.84, "highest_NQR_line_MHz": 0.473}, "O": {"Vzz_1e21_V_per_m2": 5.96, "asymmetry": 0.21, "isotope": "17O", "quadrupole_coupling_size_MHz": 3.69, "highest_NQR_line_MHz": 1.1}}}, "ground_state": {"method": "r²SCAN", "program": "dft", "energy_above_hull_meV_per_atom": 67, "magnetic_order": "ferromagnetic"}, "notes_on_the_results": {"notes": ["By Löwdin's projections, Bi's p orbital along the axis of Vzz holds 0.57 electrons, and the two across it 0.57 each on average. These counts move charge from anions to cations, so they compare only between sites with like neighbours, and to about 0.03 electron. In our tests an imbalance of under 0.2 electron followed the gradient poorly.", "At Ba, Sr and O, a coarser mesh of k-points may change the gradient by up to a quarter, or by 0.04 × 10²¹ V/m² where it is small.", "The remaining notes are on the crystal's structure and ground state.", "The crystal's carriers and moments are those of holes in its anions' p bands. A functional without exact exchange spreads such holes too far, and so can a hybrid on the same symmetric structure. A real crystal would probably trap them, on single anions or in bonds between two, and not be a magnetic metal."]}, "run_times": {"this_property": ["r²SCAN single point with electric field gradients, 2 runs (10 atoms, spin-polarised, 800 eV cutoff): 94 s (11×11×11 k-mesh) and 2.6 min (13×13×13 k-mesh) on 16 vCPUs (AMD EPYC).", "r²SCAN single point (10 atoms, 8×8×8 k-mesh, spin-polarised): 32 s on 16 vCPUs (AMD EPYC).", "Together these used 75 vCPU-minutes."]}}